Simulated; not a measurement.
{"formula": "Sr5NbN5", "space_group": "Pbcm", "property": "dielectric response", "method": {"name": "r²SCAN perturbation theory, at 0 K", "program": "dft", "known_error": "In our tests against measurements, in r²SCAN, electronic permittivities over 5, in transition metals' compounds, were typically 16% too high (12 crystals), and static ones under 20 in those compounds were 13% off (10, mostly measured at room temperature)."}, "notes": ["The indices and the reflectance, at normal incidence, hold well below the gap and above the vibrations, and the polarisability is by Clausius and Mossotti's relation. A single permittivity is a mean over directions, and the single index and the reflectance follow from the mean electronic permittivity. The principal indices are listed lowest first, and the birefringence is their spread.", "Tensors have x along a and y in the plane of a and b, and a Born tensor is that of the atom at its site's listed position, with a row for each direction of the field. An element's sites are numbered in the structure's order.", "The listed frequencies are harmonic, at Γ and transverse, with each degenerate set given once. Stability away from Γ wasn't calculated.", "The remaining notes are on the crystal's structure and ground state.", "The gap in r²SCAN is typically 20 to 30% too narrow, by our tests."], "caution": "Some of these results are doubtful; see the notes after them.", "values": {"static_permittivity": 16.8, "electronic_permittivity": 5.53, "ionic_permittivity": 11.2, "refractive_index": 2.35, "principal_refractive_indices": [2.337, 2.344, 2.374], "birefringence": 0.037, "reflectance_below_the_gap": 0.163, "electronic_polarisability_Å3_per_formula_unit": 30.2, "static_permittivity_tensor": [[14.8, 0, 0], [0, 18.6, 0], [0, 0, 16.8]], "electronic_permittivity_tensor": [[5.46, 0, 0], [0, 5.64, 0], [0, 0, 5.49]], "born_charges_e": [{"site": "Sr1", "mean": 2.1, "tensor": [[1.95, 0, 0], [0, 2.5, 0.05], [0, -0.19, 1.84]]}, {"site": "Sr2", "mean": 2.58, "tensor": [[2.57, -0.09, 0], [-0.41, 2.58, 0], [0, 0, 2.59]]}, {"site": "Sr3", "mean": 2.39, "tensor": [[2.15, 0.33, 0], [0.13, 2.56, 0], [0, 0, 2.45]]}, {"site": "Sr4", "mean": 2.3, "tensor": [[2.47, -0.07, -0.09], [-0.23, 2.1, -0.19], [-0.23, -0.01, 2.35]]}, {"site": "Nb", "mean": 2.6, "tensor": [[2.74, -0.38, 0], [-0.18, 2.5, 0], [0, 0, 2.57]]}, {"site": "N1", "mean": -2.81, "tensor": [[-4.21, 0.97, 0], [0.84, -2.27, 0], [0, 0, -1.96]]}, {"site": "N2", "mean": -3.1, "tensor": [[-3.04, 0.06, 0], [0.02, -3.22, 0], [0, 0, -3.05]]}, {"site": "N3", "mean": -2.79, "tensor": [[-3.02, -0.89, 0], [-1.11, -3.24, 0], [0, 0, -2.11]]}, {"site": "N4", "mean": -2.78, "tensor": [[-2.04, -0.18, 0.28], [-0.27, -2.8, 0.91], [0.57, 1.08, -3.51]]}], "infrared_active_frequencies_cm-1": [48, 70, 92, 94, 95, 100, 102, 112, 113, 120, 121, 129, 132, 135, 148, 148, 162, 164, 169, 176, 176, 177, 189, 191, 194, 217, 218, 228, 233, 261, 291, 312, 314, 326, 329, 339, 366, 368, 390, 398, 419, 443, 449, 568, 610, 615, 625, 685, 772, 774], "permittivity_that_each_adds": [0.06, 0.07, 0.0, 0.74, 0.22, 0.03, 0.34, 0.35, 0.06, 0.03, 0.12, 0.8, 0.07, 0.06, 0.32, 0.35, 0.69, 1.48, 0.06, 0.15, 0.07, 0.88, 0.11, 0.04, 0.24, 0.05, 0.23, 0.08, 0.0, 0.01, 0.62, 0.6, 0.07, 0.1, 0.1, 0.42, 0.0, 0.04, 0.27, 0.06, 0.04, 0.0, 0.05, 0.46, 0.07, 0.39, 0.21, 0.0, 0.01, 0.0], "other_optical_frequencies_cm-1": [33, 49, 53, 54, 70, 84, 86, 89, 90, 98, 98, 100, 100, 106, 107, 113, 118, 121, 128, 129, 131, 134, 136, 137, 140, 142, 143, 146, 149, 150, 154, 160, 164, 173, 174, 182, 183, 184, 185, 197, 200, 204, 215, 223, 242, 248, 253, 257, 259, 275, 282, 308, 314, 320, 328, 334, 335, 338, 339, 363, 363, 372, 384, 389, 396, 397, 414, 418, 432, 437, 569, 595, 596, 611, 612, 637, 645, 767, 769], "highest_polar_longitudinal_frequency_cm-1": 775}, "structure": {"cell": {"a": 6.456, "b": 17.898, "c": 7.289}, "sites": [["Sr", "4c", 0.0412, 0.25, 0], ["Sr", "4d", 0.1855, 0.0805, 0.25], ["Sr", "4d", 0.495, 0.735, 0.25], ["Sr", "8e", 0.2913, 0.5753, 0.0065], ["Nb", "4d", 0.2783, 0.4069, 0.25], ["N", "4d", -0.0034, 0.4482, 0.25], ["N", "4d", 0.1423, 0.6761, 0.25], ["N", "4d", 0.4746, 0.489, 0.25], ["N", "8e", 0.352, 0.1539, 0.5317]], "relaxed_in": "r²SCAN", "starting_structure": "a measured one from the Crystallography Open Database"}, "ground_state": {"method": "r²SCAN", "program": "dft", "energy_above_hull_meV_per_atom": 0, "magnetic_order": "none"}, "notes_on_the_results": {"notes": ["The k-mesh may be coarse for the vibrations. It wasn't refined further, since a small error in their forces would change the static permittivity by under 4%.", "Of the 11.2 that the ions add to the mean permittivity, 1.48 comes from the vibration at 164 cm⁻¹ (kinetic energy 38% Sr, 34% Nb and 27% N). The lowest vibration that adds 0.1 or more is at 94 cm⁻¹ (78% Sr and 21% N), and adds 0.74. The polar vibrations' mean frequency, weighted by what each adds and taken over inverse squares, is 158 cm⁻¹. That leaves out those under 70 cm⁻¹, which together add only 0.06.", "The lowest optical vibration's kinetic energy is 75% Sr, 13% Nb and 12% N, and the highest one's 98% N.", "The structure's symmetry forbids piezoelectricity."]}, "run_times": {"this_property": ["r²SCAN DFPT Γ-point phonons, permittivity and Born charges with their ground state (44 atoms, 18 k-points, further k-points of its own for the field's response): 11 min on 16 vCPUs (AMD EPYC)."]}}